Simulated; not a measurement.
{"formula": "Mg2Ni", "space_group": "Fddd", "property": "Bader charges", "method": {"name": "r²SCAN, with Bader's analysis of the density", "program": "our DFT code", "known_error": "In our tests on over 100 crystals, our DFT code's and VASP's mean charges of an element differed by 0.01 e in the median, and by about 0.3 e at most, in perchlorates, where our DFT code's match a calculation with all the electrons."}, "notes": ["A Bader charge is not an oxidation state: in a salt it's usually smaller, and in an alloy it also counts how the atoms share the space.", "Our own script averages the atoms' charges, and gives any maximum of the density on a bond between two like atoms of a non-metal or metalloid to those atoms.", "Electrons between the atoms, as in an electride, count as an atom's unless the density has a maximum there."], "values": {"mean_charges_e": {"Mg": 1.39, "Ni": -2.78}, "mean_basin_volumes_Å3": {"Mg": 7.9, "Ni": 34.5}}, "structure": {"origin_choice": 2, "cell": {"a": 5.084, "b": 9.051, "c": 17.449}, "sites": [["Mg", "16f", 0.125, 0.2868, 0.125], ["Mg", "16g", 0.125, 0.125, 0.538], ["Ni", "16g", 0.125, 0.125, 0.2514]], "relaxed_in": "r²SCAN", "starting_structure": "a calculated one from the Alexandria database"}, "ground_state": {"method": "r²SCAN", "program": "our DFT code", "energy_above_hull_meV_per_atom": 0, "magnetic_order": "none"}, "run_times": {"this_property": ["Our DFT code, r²SCAN single point with Bader charges (12 atoms, 480 k-points): 15 s on 16 vCPUs (AMD EPYC)."]}}